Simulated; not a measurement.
{"formula": "CsYGeS3", "space_group": "P2_1/m", "property": "Bader charges", "method": {"name": "r²SCAN+rVV10, with Bader's analysis of the density", "program": "our DFT code", "known_error": "In our tests on over 100 crystals, our DFT code's and VASP's mean charges of an element differed by 0.01 e in the median, and by about 0.3 e at most, in perchlorates, where our DFT code's match a calculation with all the electrons."}, "notes": ["Sites are numbered by element in the order of the structure's list, and are given only where an element's atoms differ by 0.05 e or more.", "A Bader charge is not an oxidation state: in a salt it's usually smaller, and in an alloy it also counts how the atoms share the space.", "Our own script averages the atoms' charges, and gives any maximum of the density on a bond between two like atoms of a non-metal or metalloid to those atoms.", "The remaining notes are on the crystal's structure and ground state.", "The gap in r²SCAN+rVV10 is typically 20 to 30% too narrow, by our tests."], "structure": {"cell": {"a": 8.756, "b": 3.903, "c": 11.081, "beta": 112.06}, "sites": [["Cs", "2e", 0.2349, 0.25, 0.2779], ["Y", "2e", 0.6338, 0.25, 0.1545], ["Ge", "2e", 0.1309, 0.25, 0.5613], ["S", "2e", 0.1248, 0.25, 0.7674], ["S", "2e", 0.5963, 0.25, 0.9016], ["S", "2e", 0.6786, 0.25, 0.4153]], "relaxed_in": "r²SCAN+rVV10", "starting_structure": "a calculated one from the Open Quantum Materials Database"}, "values": {"mean_charges_e": {"Cs": 0.82, "Y": 2.02, "Ge": 0.75, "S": -1.2}, "charges_of_unlike_sites_e": {"S1": -1.17, "S2": -1.38, "S3": -1.05}, "mean_basin_volumes_Å3": {"Cs": 36.6, "Y": 14.3, "Ge": 18.1, "S": 33.0}}, "ground_state": {"method": "r²SCAN+rVV10", "program": "our DFT code", "energy_above_hull_meV_per_atom": 48, "magnetic_order": "none"}, "repeats": [{"of": "Bader's analysis", "report": ["The program critic2 divided VASP's r²SCAN+rVV10 density of our DFT code's structure among the atoms by Bader's method.", "Bader charges, in e, as each element's mean: Cs +0.82, Y +2.01, Ge +0.75 and S −1.19.", "Where an element's atoms differ, their charges by site are: S1 −1.16, S2 −1.37 and S3 −1.04."]}], "notes_on_the_results": {"notes": ["The basins leave out 4% of the cell, where the density is under 0.001 electrons per bohr³."]}, "run_times": {"this_property": ["Our DFT code, r²SCAN+rVV10 single point with Bader charges (12 atoms, 120 k-points): 12 s on 16 vCPUs (Intel Xeon)."]}}